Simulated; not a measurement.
{"formula": "MgTaPd2", "space_group": "P4/mmm", "property": "plasma frequency and Fermi velocity", "method": {"name": "r²SCAN", "program": "The DFT code and BoltzTraP2 26.3.1", "known_error": "In our tests on 28 metals, its plasma frequencies missed the measured ones by 13% in the median and were mostly too high, most of all in the magnets Fe and FeSn, at 1.7 and 2.6 times the measured."}, "notes": ["BoltzTraP2 interpolated the bands from 735 irreducible k-points. The sums over the Fermi surface are at 300 K, without spin–orbit coupling. The plasma frequency is Drude's, unscreened. All electrons are taken to have one mean free path λ, which isn't calculated. Correlations that make electrons heavier are left out."], "values": {"plasma_frequency_eV": 5.78, "rms_fermi_velocity_1e5_m_per_s": 6.53, "resistivity_times_mean_free_path_1e-16_ohm_m2": 10.1, "lowest_plasma_frequency_eV": 5.64, "highest_plasma_frequency_eV": 5.85, "resistivity_times_mean_free_path_along_best_axis_1e-16_ohm_m2": 9.31, "resistivity_times_mean_free_path_along_worst_axis_1e-16_ohm_m2": 12.2}, "structure": {"cell": {"a": 2.89, "c": 7.572}, "sites": [["Mg", "1a", 0, 0, 0], ["Ta", "1b", 0, 0, 0.5], ["Pd", "2h", 0.5, 0.5, 0.2445]], "relaxed_in": "r²SCAN", "starting_structure": "a calculated one from the Alexandria database"}, "ground_state": {"method": "r²SCAN", "program": "dft", "energy_above_hull_meV_per_atom": 70, "magnetic_order": "none"}, "notes_on_the_results": {"notes": ["The plasma frequency is 5.85 eV in the ab plane and 5.64 along c, with a root mean square of 5.78. On their own k-mesh, these sums have 0.47 states per eV and atom at the Fermi level.", "The resistivity times λ is 9.31 × 10⁻¹⁶ Ω m² in the ab plane and 12.2 along c, with a harmonic mean of 10.1."]}, "run_times": {"this_property": ["r²SCAN single point with band energies, 5 runs (4 atoms, 726 k-points): from 8 s (bands at 288 k-points) to 13 s (bands at 735 k-points) on 4 vCPUs (AMD EPYC), summing to 57 s.", "BoltzTraP2, band interpolation and Boltzmann transport, 3 runs (4 atoms, 5 bands): from 11 s (735 irreducible k-points) to 16 s (126 irreducible k-points) on 4 vCPUs (AMD EPYC), summing to 39 s.", "Together these used 6.4 vCPU-minutes."]}}